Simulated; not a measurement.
{"formula": "Tl3Bi2NpSe6", "space_group": "C2/m", "property": "refractive index and optical absorption", "method": {"name": "r²SCAN+rVV10 by independent particles, moved to HSE06's gap, without excitons, local fields, phonons or spin–orbit coupling", "program": "dft", "known_error": "In our test on PbTe, whose gap spin–orbit coupling nearly closes, this method falsely made it a solar cell of 28% efficiency."}, "notes": ["Spin–orbit coupling, which is left out, splits a partly filled f shell, and may change the gap and this spectrum markedly.", "The onsets share the error of HSE06's gap. We have no test on such magnets, and in our tests on four magnetic dioxides of actinides HSE06 missed the measured gap by 0.3 eV on average.", "The remaining notes are on the crystal's structure and ground state.", "A partly filled 5f shell has several states in r²SCAN, and a calculation can end in one that is up to 0.1 eV per atom above the lowest, with another gap and another ranking of the magnetic orders.", "The ground state's moments on neptunium are the spins alone, without the orbital moments that spin–orbit coupling brings. The real moments on neptunium, and their order, may be quite different, or they may vanish.", "r²SCAN puts the filled 5f levels of neptunium too high and the empty ones too low, so the real gap may be much wider than r²SCAN's.", "The ground state's band edges weren't searched for again with spin–orbit coupling, so its gap with that may be too wide. The ground state's two gaps alone don't show whether spin–orbit coupling has inverted the bands.", "With spin–orbit coupling a gap in r²SCAN+rVV10 is usually too narrow, unless the bands are inverted, so it needn't be nearer the real one than the gap without.", "r²SCAN+rVV10 can choose the wrong magnetic order, or give one to a crystal that really has none."], "caution": "Some of these results are doubtful; see the notes after them.", "values": {"refractive_index_at_long_wavelengths": 3.41, "electronic_permittivity": 11.6, "refractive_index_at_589_nm": 4.15, "refractive_index_at_589_nm_by_polarisation": {"at 5° from b": 4.08, "at 51° from c": 4.11, "at 33° from a": 4.26}, "birefringence_at_long_wavelengths": 0.059, "birefringence_at_589_nm": 0.18, "abbe_number": null, "onset_of_direct_absorption_at_1_per_μm_eV": 1.52, "onset_above_band_gap_eV": 0.45, "onset_of_direct_absorption_at_10_per_μm_eV": 2.26, "direct_absorption_at_589_nm_per_μm": 6.4, "efficiency_of_an_ideal_solar_cell_0.5_μm_thick_by_direct_absorption_percent": 21.1}, "structure": {"cell": {"a": 7.354, "b": 12.735, "c": 8.007, "beta": 107.86}, "sites": [["Tl", "2a", 0, 0, 0], ["Tl", "4g", 0, 0.334, 0], ["Bi", "4h", 0, 0.1664, 0.5], ["Np", "2d", 0, 0.5, 0.5], ["Se", "4i", 0.2394, 0, 0.7149], ["Se", "8j", 0.2385, 0.3338, 0.7167]], "relaxed_in": "r²SCAN+rVV10", "starting_structure": "a calculated one from the Alexandria database"}, "ground_state": {"method": "r²SCAN+rVV10", "program": "dft", "energy_above_hull_meV_per_atom": 3, "magnetic_order": "antiferromagnetic", "kind_of_order_is_decided_in_this_method": false}, "notes_on_the_results": {"notes": ["Spin–orbit coupling takes much of r²SCAN+rVV10's gap, so this spectrum, which lacks it, may be far from the real one.", "Every transition is moved up by 0.54 eV, which makes the least direct gap 1.21 eV, as in HSE06. The band gap in HSE06 is 1.06 eV, and without phonons nothing is absorbed between the two.", "The transition across r²SCAN+rVV10's least direct gap is forbidden or nearly so: its Kane energy 2|p|²/m is under 0.01 eV. The first transition at that point whose mean Kane energy is 1 eV or more lies 0.92 eV higher.", "Direct absorption that is under 1 per μm, but can still matter in a thick piece, begins at the least direct gap of 1.21 eV.", "Some polarisation reaches 1 per μm at 1.48 eV, and at 1.64 eV all of them do, a spread of 0.16 eV. The first polarisation lies at 39° from c and the last at 23° from a, 88° apart.", "Up to 8 eV, the mean ε₂, smoothed by 0.1 eV, has a peak of 26 at 3.7 eV.", "Light of 589 nm lies above the direct gap, so the index there is the real part of a complex one, which we haven't tested and which can change fast with the wavelength. The mean index rises by 0.5120 from 656 to 486 nm, for an Abbe number of 6.2, which doesn't count, since the crystal absorbs at or near those wavelengths.", "Sunlight (AM1.5G) offers 45.0 mA/cm² above the band gap of 1.06 eV, of which a film 500 nm thick on a mirror, with no reflection at its front, absorbs 30.0 by direct transitions. With only the radiative loss of a perfect absorber with that gap, a film's efficiency would be 21.1%.", "In a magnet one shift for all transitions is crude, and those within an ion's own shell, which colour many such crystals, are missing. With Tl, Bi and Np, spin–orbit coupling could lower the edge by anything from almost nothing to about 1.2 eV, and no value from this spectrum is corrected for that. If p, d or f levels of Tl, Bi and Np form a band edge, spin–orbit coupling mixes them, which can brighten a weak or forbidden transition, though not one that parity forbids, and can shrink the spread between polarisations. r²SCAN+rVV10 misplaces the f levels of Np, so the transitions from or to them are unreliable.", "The remaining notes are on the crystal's structure and ground state.", "The magnetic order is undecided, since the orders that were compared may have ended in different structures or states."]}, "run_times": {"this_property": ["HSE06 single point with band energies, 2 runs (24 atoms, 12 k-points, bands at 7 k-points, spin-polarised): 33 min to 2.3 h each on 32 vCPUs (Intel Xeon).", "PBEsol+U single point, 2 runs (24 atoms, 4 k-points, spin-polarised): 34 s to 9.7 min each on 4 vCPUs (Intel Xeon).", "PBEsol+U search for the lowest filling of the orbitals (24 atoms, 4 k-points, spin-polarised, light settings): 14 min on 4 vCPUs (Intel Xeon).", "r²SCAN+rVV10 single point with independent-particle optics, 2 runs (24 atoms, 72 k-points, spin-polarised): 7.8 min (1 k-point for the optics, 62 empty bands) and 52 min (149 empty bands, k·p interpolation between the k-points) on 16 vCPUs.", "r²SCAN+rVV10 single point with independent-particle optics, with its SCF unconverged (24 atoms, 72 k-points, 1 k-point for the optics, 62 empty bands, spin-polarised): 8.1 min on 16 vCPUs (Intel Xeon).", "Together these used 112 vCPU-hours."]}}